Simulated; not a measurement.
{"title": "an adsorbed RuCl₂ taking Cl from the terrace, and leaving as RuCl₃, on RuAl(110) with 1 Cl on the cell's terrace", "sort": "a metal adatom's uptake of a ligand, and its desorption", "process": "chemical etching, by neutral molecules or atoms in a vacuum, with no ions, light or solvent", "equation": "*RuCl₂ + *Cl → RuCl₃(g)", "notation": "A star marks an atom or group that is bound to the metal, and (g) one molecule in the gas. The adatom is written with every ligand that touches it, whether or not that also touches the terrace.", "surface": "RuAl(110), with one Ru adatom as *RuCl₂, and 1 further Cl on the terrace in each cell (1.0 per nm²). A learned potential relaxed 240 arrangements, and DFT 3 of the lowest that have just those ligands on the adatom, a further Cl near it and a whole terrace. The lowest that kept those ligands and the terrace in DFT is used, and another form may be lower.", "series": [{"series": "A metal's adatom takes a ligand from the terrace and desorbs (the element that it takes: Cl; the atoms of that element that it already has: 2; its other ligands, which are O atoms: 0; the atoms of that element on the cell's terrace: 1)", "what_changes": "the metal and its face", "here": "Ru on RuAl(110)"}, {"series": "A metal's adatom takes a ligand from the terrace and desorbs (the metal and its face: Ru on RuAl(110); the atoms of that element that it already has: 2; its other ligands, which are O atoms: 0; the atoms of that element on the cell's terrace: 1)", "what_changes": "the element that it takes", "here": "Cl"}, {"series": "A metal's adatom takes a ligand from the terrace and desorbs (the metal and its face: Ru on RuAl(110); the element that it takes: Cl; its other ligands, which are O atoms: 0; the atoms of that element on the cell's terrace: 1)", "what_changes": "the atoms of that element that it already has", "here": 2}, {"series": "A metal's adatom takes a ligand from the terrace and desorbs (the metal and its face: Ru on RuAl(110); the element that it takes: Cl; the atoms of that element that it already has: 2; its other ligands, which are O atoms: 0)", "what_changes": "the atoms of that element on the cell's terrace", "here": 1}], "method": {"slab": "The slab was cut from the bulk crystal, with 4 atomic layers. The lowest 2 are held at the bulk's places. For this record DFT relaxed all but the 32 held atoms of the slab's 68 (Al₃₂Ru₃₃Cl₃), in a periodic cell of 11.91 by 10.31 Å at 125° (1.00 nm²) that is 22.5 Å high.", "dft": "Plane-wave PAW DFT, with a cutoff of 510 eV (around which the plane waves fade out), a 3×3 mesh of k-points centred on Γ, Gaussian smearing of 0.2 eV and a dipole correction. Each gas is one molecule in a box, at the same cutoff. Structures were converged on r²SCAN+rVV10's own forces, to 0.03 eV/Å unless a doubt says otherwise, by our optimiser, in which a learned potential only chooses the next point. Each energy is then a single point with a search for lower electronic states, magnetic ones included. The values in rev-vdW-DF2 and RPBE are such single points on r²SCAN+rVV10's structures, and not those methods' own minima or saddles. RPBE has no dispersion term, so can put a state that dispersion binds, as it does a large adsorbed molecule, far too high.", "search": "Paths were searched with the potential PET-MAD (PET-MAD-S 1.6, learned from r²SCAN without spin), with D3(BJ) added. From 2 choices of reacting atoms it relaxed 95 poses with the bonds half made, tried to climb from 3 of them to saddles, and drove the bonds from 10 other starts, and found 7 paths, repeats included. The choices were of these sorts: with Cl pulled along the terrace; with Cl pulled off the terrace. 3 of the lowest paths were then tried in DFT. Each saddle has a negative curvature in DFT, and was followed down on both sides. A lower path, or another reaction altogether, may exist. Beside those counts, a second search from 22 new starts, with another learned potential, offered DFT two further paths. A further search with the first potential set a terrace's Cl down all around the group, and pulled it in from 7 places where it came to rest. That gave no path, or none that looked clearly better, for DFT to follow. Lastly, a learned potential tried 262 hops, turns and uptakes, in search of a lower route, with any minima that the terrace's symmetry or an exchange of like atoms relates taken as one. DFT sized 1 route, by a few steps of relaxation at new minima, and across the proposed modes of new saddles. The record gives the best that DFT then followed, with each saddle converged and followed down on both sides. Not every saddle's vibrations were calculated, and at those without, only a few directions were tested for a second negative curvature.", "zero_point_terms": "They are harmonic, from the vibrations of 9 atoms at and around the reacting bonds, with all the others held.", "warnings": "The optimiser's points go through the program's interface for dynamics, which can warn of a trajectory's energy whenever the search jumps to an unrelated structure. A real change of electronic state at a given structure shows against its single point, and is then listed as a doubt."}, "known_errors": ["This sort of step hasn't been checked against measurements. In a related check of 14 measured bonds of H, O, Cl and I atoms to metals, r²SCAN+rVV10 overbound by a mean 12% (28% in the four with a halogen), where RPBE erred by 5%.", "In 25 such steps whose site and path were searched again, from other seeds and harder, the barrier moved by a mean 0.09 eV (16%). It fell by 0.1 to 0.2 eV in four, and rose by 0.1 to 0.5 eV in six. ", "Energies are electronic ones, extrapolated to no smearing, with no zero-point, thermal or entropy terms and no spin–orbit coupling. They hold for this slab and coverage, and the slab's size wasn't varied for this case.", "The adatom stands for one that a step edge, an ion or earlier etching has supplied, and the cost of making it isn't included. Real metals often etch through a thicker reacted layer, or as dimers and trimers, which weren't calculated."], "doubts": ["The leaving molecule has an open shell, for which semilocal DFT without spin–orbit coupling is less sure. That bears only on the energies to the gas.", "Some of these results are doubtful; see the notes after them."], "reacting_bonds": {"mechanism_searched": "The adatom binds one more Cl, which may also stay bound to the terrace. The path ends at the adsorbed RuCl₃, if that has a minimum, and the desorption is then given only as an energy.", "bonds_to_form": ["Ru65–Cl68"], "bonds_free_to_break_or_stay": ["Ru49–Cl68", "Ru55–Cl68", "Al63–Cl68"]}, "outcome": "5 saddles were found on the path. The step's largest rise is from the surface before the step to the products apart. The barrier's saddle is that of the approach across the terrace, with the new bond's atoms still 4.1 Å apart. The new bond forms over another saddle than the barrier's, which r²SCAN+rVV10 puts at +0.45 eV from the surface before the step. At the path's end the new ligand is on 2 terrace atoms.", "values": [{"quantity": "barrier", "definition": "The energy of saddle 4 less that of the surface before the step. It's the path's largest rise from a minimum to a later saddle.", "eV": {"r²SCAN+rVV10": 0.52, "rev-vdW-DF2": 0.56, "RPBE": 0.57}, "agreement": "The slab's 2 methods with dispersion span 0.04 eV, or 8% of r²SCAN+rVV10's value.", "zero_point_term_to_add_eV": {"r²SCAN+rVV10": -0.02}}, {"quantity": "reverse barrier", "definition": "The energy of saddle 4 less that of the path's end. It's the largest such rise on the way back from the path's end, from a minimum that has the new bond, and before any clearly lower one that lacks it.", "eV": {"r²SCAN+rVV10": 0.14, "rev-vdW-DF2": 0.07, "RPBE": -0.02}, "agreement": "The slab's 2 methods with dispersion span 0.07 eV, or 50% of r²SCAN+rVV10's value.", "zero_point_term_to_add_eV": {"r²SCAN+rVV10": -0.01}}, {"quantity": "largest rise", "definition": "Each method's own largest rise from one state to a later one, between the reactants and the products, among the states that it calculated. In r²SCAN+rVV10 it's from the surface before the step to the products apart.", "eV": {"r²SCAN+rVV10": 5.43, "rev-vdW-DF2": 5.43, "RPBE": 3.66}, "agreement": "The slab's 2 methods with dispersion span 0.00 eV, or 0% of r²SCAN+rVV10's value.", "zero_point_term_to_add_eV": {"r²SCAN+rVV10": -0.04}}, {"quantity": "reaction energy", "definition": "The energy of the products apart less that of the surface before the step. It's negative where the step releases energy. The surface after was relaxed from an earlier path's end, and may not be in its lowest form.", "eV": {"r²SCAN+rVV10": 5.43, "rev-vdW-DF2": 5.43, "RPBE": 3.66}, "agreement": "The slab's 2 methods with dispersion agree on the sign, and span 0.00 eV, or 0% of r²SCAN+rVV10's value. RPBE, without dispersion, has the same sign as r²SCAN+rVV10.", "zero_point_term_to_add_eV": {"r²SCAN+rVV10": -0.04}}, {"quantity": "reaction energy before anything leaves", "definition": "The energy of the path's end less that of the surface before the step. The path's end may not be the adsorbed product's lowest form.", "eV": {"r²SCAN+rVV10": 0.38, "rev-vdW-DF2": 0.49}, "zero_point_term_to_add_eV": {"r²SCAN+rVV10": -0.01}}, {"quantity": "desorption energy of what leaves", "definition": "The energy of the products apart less that of the path's end. It includes the surface's relaxation afterwards, and no barrier to it was searched for. The path's end may not be the adsorbed product's lowest form.", "eV": {"r²SCAN+rVV10": 5.05, "rev-vdW-DF2": 4.94, "RPBE": 3.08}, "agreement": "The slab's 2 methods with dispersion agree on the sign, and span 0.11 eV, or 2% of r²SCAN+rVV10's value. RPBE, without dispersion, has the same sign as r²SCAN+rVV10.", "zero_point_term_to_add_eV": {"r²SCAN+rVV10": -0.03}}], "rate_constants": {"about": "log₁₀ of rates in s⁻¹ over one saddle at one site, by harmonic transition-state theory. Each takes its method's energies, and r²SCAN+rVV10's quantum vibrations of the atoms that the zero-point terms cover, with those under 50 cm⁻¹ raised to that. The spread is that of the methods with dispersion. It isn't the whole error, since tunnelling, other paths, anharmonic motion and the other atoms' entropy are left out. None is given where a barrier is too low for the theory, or from a molecule that the method binds by under 3kT. They haven't been checked against measurements, and aren't rates of growth or etching.", "tables": [{"of": "From the surface before the step over saddle 4. The products lie above this saddle, so the whole step can be far slower.", "rates": [{"celsius": 25, "log10_per_second": {"r²SCAN+rVV10": 3.9, "rev-vdW-DF2": 3.2, "RPBE": 3.2}, "spread_in_decades": 0.7}, {"celsius": 250, "log10_per_second": {"r²SCAN+rVV10": 7.7, "rev-vdW-DF2": 7.3, "RPBE": 7.3}, "spread_in_decades": 0.4}, {"celsius": 600, "log10_per_second": {"r²SCAN+rVV10": 9.7, "rev-vdW-DF2": 9.5, "RPBE": 9.4}, "spread_in_decades": 0.2}]}, {"of": "Backwards from the path's end over saddle 4.", "rates": [{"celsius": 25, "log10_per_second": {"r²SCAN+rVV10": 10.3, "rev-vdW-DF2": 11.5, "RPBE": null}, "spread_in_decades": 1.2}, {"celsius": 250, "log10_per_second": {"r²SCAN+rVV10": 11.3, "rev-vdW-DF2": 12.0, "RPBE": null}, "spread_in_decades": 0.7}, {"celsius": 600, "log10_per_second": {"r²SCAN+rVV10": 11.9, "rev-vdW-DF2": 12.3, "RPBE": null}, "spread_in_decades": 0.4}]}]}, "notes": ["A separate search found no form of the adsorbed product that lies more than 0.05 eV below the path's end in r²SCAN+rVV10.", "In rev-vdW-DF2 the atoms' moments differ much from r²SCAN+rVV10's in the surface before the step, the surface after the step, saddle 1, saddle 2, intermediate 2, saddle 3, saddle 4, saddle 5 and the path's end.", "In RPBE the atoms' moments differ much from r²SCAN+rVV10's in the surface before the step, the surface after the step, saddle 1, saddle 2, intermediate 2, saddle 3, saddle 4, saddle 5 and the path's end."], "states": {"about": "All of these are r²SCAN+rVV10's, unless a key names another method. An atom's number is its place in the cell, and a bonded neighbour is any atom within about 1.3 times the sum of the covalent radii, which at a saddle can be a mere contact. Energies count from the surface before the step, with any arriving gas far away. An imaginary wavenumber is from DFT's curvature along a direction that the optimiser's model gave, so its size is a lower limit. Atoms' moments are Hirshfeld's. Where a molecule has no bound empty level, its LUMO is a state of its box. A d band's centre is taken from 10 eV below the Fermi level to 5 eV above. The dipole is the whole cell's, and is positive where its positive end is on top.", "in_order": [{"state": "the surface before the step", "is": "a minimum", "energy_eV": 0.0, "lengths_Å": {"Ru65–Cl68": 4.54, "Ru49–Cl68": 4.21, "Ru55–Cl68": 5.57, "Al63–Cl68": 3.71}, "bonded_neighbours_Å": {"Ru49": "Ru65 2.30, Ru55 2.87, Ru33 2.98, Ru51 3.02, Ru36 3.06, Al63 2.56, Al62 2.58, Al57 2.58, Al47 2.66, Al41 2.66, Al64 2.75", "Ru55": "Al60 2.54, Al47 2.56, Al63 2.56, Al62 2.56, Al61 2.58, Al45 2.59, Ru49 2.87, Ru34 2.97, Ru39 2.99, Ru53 3.06", "Al63": "Ru50 2.52, Ru36 2.54, Ru49 2.56, Ru55 2.56, Ru34 2.59, Ru52 2.61, Al57 2.92, Al47 2.99, Al42 2.99, Al61 3.02", "Ru65": "Ru49 2.30, Ru51 2.83, Cl66 2.30, Cl67 2.33, Al64 2.40", "Cl68": "Al57 2.40, Ru52 2.48, Ru54 2.48"}, "bader_charges_e": {"Ru49": -1.48, "Ru55": -1.87, "Al63": 1.79, "Ru65": -0.01, "Cl68": -0.65}, "moments_muB": {"cell": 3.32, "Ru49": -0.19, "Ru55": 0.14, "Al63": 0.01, "Ru65": -0.78, "Cl68": 0.04}, "work_function_eV": 4.89, "d_band_centres_from_the_fermi_level_eV": {"Ru49": -1.69, "Ru55": -1.19, "Ru65": -1.67}, "cell's_moment_by_method_muB": {"r²SCAN+rVV10": 3.3, "rev-vdW-DF2": 0.0, "RPBE": 0.0}, "dipole_e_Å": -0.03}, {"state": "the path's start", "is": "a minimum", "energy_eV": 0.0, "lengths_Å": {"Ru65–Cl68": 4.54, "Ru49–Cl68": 4.21, "Ru55–Cl68": 5.57, "Al63–Cl68": 3.71}}, {"state": "saddle 1", "is": "a saddle", "energy_eV": 0.34, "lengths_Å": {"Ru65–Cl68": 5.32, "Ru49–Cl68": 4.11, "Ru55–Cl68": 5.73, "Al63–Cl68": 3.62}, "angles_deg": {"Ru49–Cl68–Ru65": 28, "Ru55–Cl68–Ru65": 159, "Al63–Cl68–Ru65": 60}, "imaginary_wavenumber_per_cm": 67, "bonded_neighbours_Å": {"Ru49": "Al62 2.50, Al63 2.58, Al57 2.60, Al47 2.61, Al41 2.64, Al64 2.71, Ru65 2.53, Ru55 2.95, Ru33 2.97, Ru51 2.99, Ru36 3.07", "Ru55": "Al62 2.55, Al63 2.56, Al60 2.56, Al61 2.57, Al45 2.57, Al47 2.58, Ru34 2.94, Ru49 2.95, Ru53 2.98, Ru39 3.01", "Al63": "Ru36 2.53, Ru50 2.53, Ru55 2.56, Ru34 2.58, Ru49 2.58, Ru52 2.62, Al57 2.93, Al47 2.94, Al42 2.97, Al61 3.06", "Ru65": "Cl67 2.35, Cl66 2.39, Al64 2.39, Al62 2.63, Ru49 2.53, Ru56 2.89", "Cl68": "Al57 2.37, Ru52 2.48, Ru54 2.51"}, "bader_charges_e": {"Ru49": -1.48, "Ru55": -1.83, "Al63": 1.77, "Ru65": -0.3, "Cl68": -0.66}, "moments_muB": {"cell": 1.2, "Ru55": -0.27, "Al63": 0.01, "Ru65": -1.07, "Cl68": 0.02}, "work_function_eV": 4.77, "dipole_e_Å": 0.04, "other_bonds_since_the_reactants": "Ru54–Cl67, Ru56–Ru65 and Al62–Ru65 formed, and Ru51–Ru65 parted"}, {"state": "intermediate 1", "is": "a minimum", "energy_eV": 0.13, "lengths_Å": {"Ru65–Cl68": 5.48, "Ru49–Cl68": 4.09, "Ru55–Cl68": 5.66, "Al63–Cl68": 3.64}, "other_bonds_since_the_reactants": "Ru49–Cl66, Ru54–Cl67, Ru56–Ru65 and Al62–Ru65 formed, and Ru51–Ru65 parted"}, {"state": "saddle 2", "is": "a saddle", "energy_eV": 0.51, "lengths_Å": {"Ru65–Cl68": 5.02, "Ru49–Cl68": 3.49, "Ru55–Cl68": 4.74, "Al63–Cl68": 2.73}, "angles_deg": {"Ru49–Cl68–Ru65": 31, "Ru55–Cl68–Ru65": 50, "Al63–Cl68–Ru65": 70}, "imaginary_wavenumber_per_cm": 43, "bonded_neighbours_Å": {"Ru49": "Cl66 2.49, Al62 2.51, Al63 2.59, Al41 2.60, Al64 2.66, Al57 2.66, Al47 2.66, Ru65 2.72, Ru51 2.90, Ru33 3.00, Ru55 3.04, Ru36 3.07", "Ru55": "Al62 2.53, Al61 2.54, Al63 2.55, Al45 2.57, Al47 2.58, Al60 2.59, Ru34 2.94, Ru53 2.96, Ru39 3.01, Ru49 3.04", "Al63": "Ru36 2.53, Ru55 2.55, Ru50 2.56, Ru49 2.59, Ru34 2.60, Ru52 2.64, Cl68 2.73, Al47 2.94, Al57 2.95, Al42 3.03, Al61 3.06", "Ru65": "Cl66 2.35, Cl67 2.37, Al64 2.46, Al62 2.46, Ru56 2.70, Ru49 2.72", "Cl68": "Ru52 2.45, Al57 2.47, Al63 2.73"}, "bader_charges_e": {"Ru49": -1.38, "Ru55": -1.86, "Al63": 1.87, "Ru65": -0.42, "Cl68": -0.71}, "moments_muB": {"cell": -0.93, "Ru49": -0.32, "Ru55": -0.32, "Al63": 0.02, "Ru65": -0.89, "Cl68": 0.0}, "work_function_eV": 4.75, "dipole_e_Å": 0.05, "other_bonds_since_the_reactants": "Ru49–Cl66, Ru54–Cl67, Ru56–Ru65 and Al62–Ru65 formed, and Ru51–Ru65 and Ru54–Cl68 parted"}, {"state": "intermediate 2", "is": "a minimum", "energy_eV": 0.21, "lengths_Å": {"Ru65–Cl68": 5.35, "Ru49–Cl68": 4.15, "Ru55–Cl68": 4.24, "Al63–Cl68": 2.4}, "bonded_neighbours_Å": {"Ru49": "Cl66 2.42, Al63 2.52, Al62 2.55, Al41 2.60, Al57 2.63, Al64 2.66, Al47 2.68, Ru65 2.70, Ru51 2.86, Ru33 3.04, Ru36 3.07, Ru55 3.11", "Ru55": "Al62 2.53, Al63 2.54, Al45 2.55, Al60 2.58, Al61 2.58, Al47 2.61, Ru53 2.85, Ru34 2.95, Ru39 2.97, Ru49 3.11", "Al63": "Cl68 2.40, Ru49 2.52, Ru55 2.54, Ru36 2.54, Ru34 2.57, Ru50 2.65, Ru52 2.70, Al47 2.88, Al57 2.96, Al61 3.02, Al42 3.05", "Ru65": "Cl67 2.37, Cl66 2.38, Al64 2.44, Al62 2.47, Ru49 2.70, Ru56 2.74", "Cl68": "Al63 2.40, Ru52 2.50, Ru50 2.51"}, "bader_charges_e": {"Ru49": -1.46, "Ru55": -1.85, "Al63": 2.0, "Ru65": -0.41, "Cl68": -0.67}, "moments_muB": {"cell": 7.03, "Ru49": 0.24, "Ru55": 0.33, "Al63": -0.01, "Ru65": 1.08, "Cl68": 0.05}, "work_function_eV": 4.76, "dipole_e_Å": 0.04, "other_bonds_since_the_reactants": "Ru49–Cl66, Ru50–Cl68, Ru54–Cl67, Ru56–Ru65 and Al62–Ru65 formed, and Ru51–Ru65, Ru54–Cl68 and Al57–Cl68 parted"}, {"state": "saddle 3", "is": "a saddle", "energy_eV": 0.49, "lengths_Å": {"Ru65–Cl68": 4.98, "Ru49–Cl68": 4.19, "Ru55–Cl68": 3.49, "Al63–Cl68": 2.36}, "angles_deg": {"Ru49–Cl68–Ru65": 151, "Ru55–Cl68–Ru65": 115, "Al63–Cl68–Ru65": 119}, "imaginary_wavenumber_per_cm": 53, "bonded_neighbours_Å": {"Ru49": "Cl66 2.43, Al63 2.53, Al62 2.57, Al41 2.60, Al57 2.63, Al64 2.68, Al47 2.68, Ru65 2.69, Ru51 2.87, Ru33 3.05, Ru36 3.07, Ru55 3.11", "Ru55": "Al62 2.51, Al45 2.55, Al60 2.56, Al63 2.59, Al47 2.60, Al61 2.62, Ru53 2.88, Ru34 2.95, Ru39 2.96, Ru49 3.11", "Al63": "Cl68 2.36, Ru49 2.53, Ru36 2.54, Ru34 2.58, Ru55 2.59, Ru50 2.62, Ru52 2.64, Al47 2.90, Al57 2.93, Al42 3.06, Al61 3.09", "Ru65": "Cl67 2.37, Cl66 2.38, Al64 2.44, Al62 2.46, Ru49 2.69, Ru56 2.72", "Cl68": "Al63 2.36, Ru50 2.48"}, "bader_charges_e": {"Ru49": -1.45, "Ru55": -1.75, "Al63": 2.01, "Ru65": -0.41, "Cl68": -0.71}, "moments_muB": {"cell": 1.38, "Ru49": -0.3, "Ru55": -0.35, "Al63": 0.01, "Ru65": -1.12, "Cl68": 0.01}, "work_function_eV": 4.82, "dipole_e_Å": 0.01, "other_bonds_since_the_reactants": "Ru49–Cl66, Ru50–Cl68, Ru54–Cl67, Ru56–Ru65 and Al62–Ru65 formed, and Ru51–Ru65, Ru52–Cl68, Ru54–Cl68 and Al57–Cl68 parted"}, {"state": "intermediate 3", "is": "a minimum", "energy_eV": 0.42, "lengths_Å": {"Ru65–Cl68": 5.15, "Ru49–Cl68": 4.09, "Ru55–Cl68": 2.7, "Al63–Cl68": 2.48}, "other_bonds_since_the_reactants": "Ru49–Cl66, Ru50–Cl68, Ru54–Cl67, Ru56–Ru65, Al61–Cl68 and Al62–Ru65 formed, and Ru51–Ru65, Ru52–Cl68, Ru54–Cl68 and Al57–Cl68 parted"}, {"state": "saddle 4", "is": "a saddle", "energy_eV": 0.52, "lengths_Å": {"Ru65–Cl68": 4.06, "Ru49–Cl68": 3.23, "Ru55–Cl68": 2.46, "Al63–Cl68": 2.36}, "angles_deg": {"Ru49–Cl68–Ru65": 42, "Ru55–Cl68–Ru65": 74, "Al63–Cl68–Ru65": 96}, "imaginary_wavenumber_per_cm": 54, "bonded_neighbours_Å": {"Ru49": "Cl66 2.42, Al62 2.58, Al41 2.61, Al64 2.62, Al57 2.63, Al63 2.64, Al47 2.71, Ru65 2.73, Ru51 2.87, Ru36 3.08, Ru33 3.08, Ru55 3.11", "Ru55": "Cl68 2.46, Al62 2.53, Al60 2.56, Al45 2.60, Al61 2.61, Al47 2.62, Al63 2.66, Ru53 2.88, Ru34 2.98, Ru39 3.02, Ru49 3.11", "Al63": "Cl68 2.36, Ru36 2.53, Ru52 2.56, Ru50 2.57, Ru34 2.57, Ru49 2.64, Ru55 2.66, Al57 2.93, Al42 2.95, Al47 2.97, Al61 3.07", "Ru65": "Cl66 2.38, Cl67 2.38, Al64 2.45, Al62 2.47, Ru56 2.68, Ru49 2.73", "Cl68": "Al63 2.36, Ru55 2.46"}, "bader_charges_e": {"Ru49": -1.32, "Ru55": -1.52, "Al63": 2.01, "Ru65": -0.4, "Cl68": -0.7}, "moments_muB": {"cell": 3.52, "Ru49": 0.1, "Ru55": 0.25, "Al63": -0.01, "Ru65": -1.08, "Cl68": 0.02}, "work_function_eV": 4.75, "dipole_e_Å": 0.05, "other_bonds_since_the_reactants": "Ru49–Cl66, Ru54–Cl67, Ru56–Ru65 and Al62–Ru65 formed, and Ru51–Ru65, Ru52–Cl68, Ru54–Cl68 and Al57–Cl68 parted"}, {"state": "intermediate 4", "is": "a minimum", "energy_eV": 0.42, "lengths_Å": {"Ru65–Cl68": 3.55, "Ru49–Cl68": 2.57, "Ru55–Cl68": 2.46, "Al63–Cl68": 2.42}, "other_bonds_since_the_reactants": "Ru49–Cl66, Ru54–Cl67, Ru56–Ru65 and Al62–Ru65 formed, and Ru49–Ru65, Ru51–Ru65, Ru52–Cl68, Ru54–Cl68 and Al57–Cl68 parted"}, {"state": "saddle 5", "is": "a saddle", "energy_eV": 0.45, "lengths_Å": {"Ru65–Cl68": 3.22, "Ru49–Cl68": 2.52, "Ru55–Cl68": 2.42, "Al63–Cl68": 2.72}, "angles_deg": {"Ru49–Cl68–Ru65": 56, "Ru55–Cl68–Ru65": 95, "Al63–Cl68–Ru65": 115}, "imaginary_wavenumber_per_cm": 65, "bonded_neighbours_Å": {"Ru49": "Cl66 2.47, Cl68 2.52, Al62 2.61, Al63 2.62, Al57 2.63, Al64 2.71, Al41 2.75, Al47 2.77, Ru65 2.76, Ru51 2.90, Ru55 3.01, Ru36 3.15", "Ru55": "Cl68 2.42, Al62 2.56, Al60 2.57, Al61 2.57, Al47 2.60, Al45 2.63, Al63 2.63, Ru53 2.92, Ru34 2.99, Ru49 3.01, Ru39 3.03", "Al63": "Ru36 2.51, Ru50 2.52, Ru34 2.55, Ru52 2.56, Ru49 2.62, Ru55 2.63, Cl68 2.72, Al42 2.90, Al47 2.95, Al57 2.95, Al61 3.02", "Ru65": "Cl67 2.39, Cl66 2.41, Al64 2.45, Al62 2.51, Ru56 2.67, Ru49 2.76", "Cl68": "Ru55 2.42, Ru49 2.52, Al63 2.72"}, "bader_charges_e": {"Ru49": -1.06, "Ru55": -1.59, "Al63": 1.92, "Ru65": -0.35, "Cl68": -0.57}, "moments_muB": {"cell": 3.11, "Ru49": -0.03, "Ru55": 0.23, "Al63": -0.01, "Ru65": -1.18, "Cl68": 0.0}, "work_function_eV": 4.69, "dipole_e_Å": 0.08, "other_bonds_since_the_reactants": "Ru49–Cl66, Ru54–Cl67, Ru56–Ru65 and Al62–Ru65 formed, and Ru51–Ru65, Ru52–Cl68, Ru54–Cl68 and Al57–Cl68 parted"}, {"state": "the path's end", "is": "a minimum", "energy_eV": 0.38, "lengths_Å": {"Ru65–Cl68": 2.62, "Ru49–Cl68": 2.51, "Ru55–Cl68": 2.44, "Al63–Cl68": 3.21}, "bonded_neighbours_Å": {"Ru49": "Cl66 2.49, Cl68 2.51, Al63 2.60, Al57 2.62, Al62 2.64, Al64 2.73, Al47 2.77, Al41 2.77, Ru65 2.73, Ru51 2.92, Ru55 2.96, Ru36 3.15", "Ru55": "Cl68 2.44, Al61 2.56, Al62 2.58, Al60 2.59, Al47 2.59, Al63 2.61, Al45 2.65, Ru49 2.96, Ru53 2.97, Ru34 2.99, Ru39 3.07", "Al63": "Ru36 2.50, Ru50 2.51, Ru34 2.54, Ru52 2.56, Ru49 2.60, Ru55 2.61, Al42 2.88, Al47 2.94, Al57 2.94, Al61 3.02", "Ru65": "Cl67 2.38, Cl66 2.47, Cl68 2.62, Al64 2.48, Al62 2.49, Ru56 2.71, Ru49 2.73", "Cl68": "Ru55 2.44, Ru49 2.51, Ru65 2.62"}, "bader_charges_e": {"Ru49": -1.05, "Ru55": -1.61, "Al63": 1.85, "Ru65": -0.29, "Cl68": -0.51}, "moments_muB": {"cell": 3.21, "Ru49": -0.05, "Ru55": 0.19, "Al63": -0.01, "Ru65": -1.19, "Cl68": -0.03}, "work_function_eV": 4.7, "dipole_e_Å": 0.08, "other_bonds_since_the_reactants": "Ru49–Cl66, Ru54–Cl67, Ru56–Ru65 and Al62–Ru65 formed, and Ru51–Ru65, Ru52–Cl68, Ru54–Cl68 and Al57–Cl68 parted"}, {"state": "the surface after the step", "is": "a minimum", "bonded_neighbours_Å": {"Ru49": "Al47 2.58, Al41 2.58, Al62 2.58, Al57 2.58, Al64 2.58, Al63 2.58, Ru33 2.97, Ru36 2.97, Ru55 2.98, Ru51 2.98", "Ru55": "Al45 2.58, Al47 2.58, Al60 2.58, Al63 2.58, Al62 2.58, Al61 2.58, Ru34 2.97, Ru39 2.97, Ru53 2.98, Ru49 2.98", "Al63": "Ru34 2.56, Ru36 2.56, Ru50 2.58, Ru55 2.58, Ru49 2.58, Ru52 2.58, Al47 2.97, Al42 2.97, Al61 2.98, Al57 2.98"}, "bader_charges_e": {"Ru49": -1.83, "Ru55": -1.83, "Al63": 1.72}, "moments_muB": {"cell": 0.0, "Ru49": -0.3, "Ru55": -0.3, "Al63": 0.01}, "work_function_eV": 4.83, "cell's_moment_by_method_muB": {"r²SCAN+rVV10": 0.0, "rev-vdW-DF2": 0.0, "RPBE": 0.0}, "dipole_e_Å": 0.0}, {"state": "the leaving gas", "is": "a molecule of RuCl₃", "lengths_Å": {"Ru65–Cl68": 2.17}, "bonded_neighbours_Å": {"Ru65": "Cl68 2.17, Cl66 2.21, Cl67 2.21", "Cl68": "Ru65 2.17"}, "bader_charges_e": {"Ru65": 1.16, "Cl68": -0.32}, "moments_muB": {"molecule": 3.0, "Ru65": 2.24, "Cl68": 0.26, "Cl66": 0.25, "Cl67": 0.25}, "homo_lumo_gap_eV": {"r²SCAN+rVV10": 1.28}}]}, "structures": {"about": "Positions in Å of the reacting groups and the atoms that hold them, with the vacuum along +z. The minima and saddles are r²SCAN+rVV10's. The slab is periodic in its plane, so two bonded atoms may be printed a cell apart.", "the path's start": "Ru49 2.92 4.16 12.38; Ru50 6.00 -0.07 12.27; Ru51 5.94 4.17 12.46; Ru52 2.99 8.47 12.34; Ru54 -0.07 0.02 12.35; Ru55 0.05 4.22 12.29; Ru56 2.97 -0.03 12.36; Al57 4.44 6.23 12.25; Al62 1.43 2.06 12.25; Al63 1.53 6.30 12.29; Al64 4.57 1.97 12.16; Ru65 3.94 3.13 14.17; Cl66 5.67 4.48 14.84; Cl67 2.74 1.18 14.62; Cl68 4.42 7.65 14.18", "saddle 1": "Ru49 2.93 4.13 12.36; Ru50 5.99 -0.08 12.28; Ru51 5.92 4.17 12.40; Ru52 2.99 8.47 12.33; Ru54 -0.01 0.01 12.50; Ru55 -0.01 4.26 12.28; Ru56 2.93 0.01 12.41; Al57 4.46 6.24 12.21; Al62 1.41 2.15 12.20; Al63 1.53 6.30 12.27; Al64 4.55 1.96 12.15; Ru65 3.23 2.33 14.10; Cl66 4.94 3.89 14.67; Cl67 1.70 0.56 14.42; Cl68 4.34 7.52 14.20", "saddle 2": "Ru49 3.01 4.15 12.39; Ru50 5.98 -0.08 12.27; Ru51 5.91 4.21 12.38; Ru52 2.97 8.49 12.30; Ru54 0.06 0.00 12.36; Ru55 -0.02 4.26 12.29; Ru56 2.94 -0.04 12.42; Al57 4.48 6.36 12.26; Al62 1.44 2.19 12.20; Al63 1.53 6.27 12.30; Al64 4.51 1.97 12.20; Ru65 2.98 2.06 14.12; Cl66 4.42 3.89 14.42; Cl67 1.61 0.15 14.46; Cl68 3.23 7.07 14.28", "saddle 3": "Ru49 3.04 4.19 12.41; Ru50 6.05 -0.01 12.33; Ru51 5.91 4.22 12.37; Ru52 2.95 8.46 12.27; Ru54 0.04 -0.02 12.36; Ru55 -0.06 4.19 12.28; Ru56 2.89 -0.02 12.40; Al57 4.46 6.40 12.23; Al62 1.45 2.19 12.21; Al63 1.54 6.22 12.30; Al64 4.52 1.97 12.19; Ru65 3.02 2.10 14.10; Cl66 4.30 4.08 14.48; Cl67 1.76 0.14 14.52; Cl68 0.54 6.97 14.31", "saddle 4": "Ru49 3.05 4.20 12.44; Ru50 5.99 0.03 12.27; Ru51 5.92 4.23 12.36; Ru52 2.97 8.48 12.28; Ru54 0.04 -0.02 12.38; Ru55 -0.05 4.22 12.34; Ru56 2.93 -0.01 12.42; Al57 4.47 6.40 12.23; Al62 1.45 2.20 12.19; Al63 1.54 6.36 12.28; Al64 4.49 2.02 12.19; Ru65 2.98 2.06 14.13; Cl66 4.32 3.98 14.49; Cl67 1.63 0.12 14.46; Cl68 0.75 5.45 14.32", "saddle 5": "Ru49 2.99 4.25 12.57; Ru50 5.96 -0.02 12.28; Ru51 5.88 4.22 12.35; Ru52 2.98 8.48 12.27; Ru54 0.05 -0.02 12.38; Ru55 -0.01 4.24 12.35; Ru56 2.94 -0.03 12.42; Al57 4.46 6.40 12.24; Al62 1.47 2.16 12.19; Al63 1.51 6.38 12.24; Al64 4.48 2.02 12.19; Ru65 3.02 2.00 14.16; Cl66 4.54 3.84 14.45; Cl67 1.61 0.09 14.45; Cl68 1.27 4.68 14.35", "the path's end": "Ru49 2.97 4.27 12.58; Ru50 5.95 -0.02 12.29; Ru51 5.88 4.23 12.35; Ru52 2.99 8.49 12.27; Ru54 0.04 -0.02 12.38; Ru55 0.02 4.26 12.37; Ru56 2.94 -0.03 12.43; Al57 4.46 6.40 12.23; Al62 1.47 2.14 12.15; Al63 1.51 6.39 12.22; Al64 4.47 2.02 12.21; Ru65 2.94 2.05 14.16; Cl66 4.58 3.87 14.44; Cl67 1.58 0.11 14.44; Cl68 1.30 4.08 14.44"}, "notes_on_the_results": {"doubts": ["In r²SCAN+rVV10 this slab is slightly lower with weak magnetic moments, which may be an artefact of the functional.", "The single point of intermediate 1 has a force of 0.10 eV/Å, where the run that made its structure had 0.03.", "The program warned of the electronic state or energy of intermediate 1 (changed spin).", "The program warned of the electronic state or energy of intermediate 2 (changed order)."]}, "run_times": ["search for an adatom's site with the learned potential PET-MAD and D3(BJ), 2 runs (68 atoms): 433 to 595 s each on 16 vCPUs (AMD EPYC).", "r²SCAN+rVV10 relaxation, with the learned potential PET-MAD choosing the steps, 9 runs (64 to 68 atoms): 125 to 1,560 s each on 16 vCPUs (AMD EPYC, AMD EPYC 9755, Intel Xeon, Intel Xeon 6975P-C).", "r²SCAN+rVV10 single point, with a search for lower electronic states, 23 runs (64 to 68 atoms): 576 to 3,784 s each on 16 vCPUs (AMD EPYC, AMD EPYC 9755, Intel Xeon, Intel Xeon 6975P-C, Intel Xeon Platinum 8259CL, Intel Xeon Platinum 8488C).", "r²SCAN+rVV10 relaxations of a molecule in the DFT code, from several shapes and spins (4 atoms): 2,438 s on 8 vCPUs (AMD EPYC).", "search for the step's paths with the learned potential PET-MAD and D3(BJ) (68 atoms): 1,113 s on 16 vCPUs (AMD EPYC).", "starts for a second search with the learned potential PET-MAD and D3(BJ) (68 atoms): 223 s on 8 vCPUs (AMD EPYC).", "searches for saddles and their ends with a learned potential, and not DFT, 6 runs (68 atoms): 37 to 124 s each on one shared H100.", "single points on a second search's paths with the learned potential PET-MAD and D3(BJ) (68 atoms): 72 s on 4 vCPUs (AMD EPYC).", "r²SCAN+rVV10 search for saddles and their ends in the DFT code, with the learned potential PET-MAD choosing the steps, 2 runs (68 atoms): 11,042 to 18,843 s each on 16 vCPUs (AMD EPYC 9755, Intel Xeon).", "r²SCAN+rVV10 relaxation of a molecule in the DFT code, with the learned potential PET-MAD choosing the steps, 3 runs (4 atoms): 105 to 224 s each on 8 vCPUs (AMD EPYC, Intel Xeon).", "r²SCAN+rVV10 single point of a molecule in the DFT code, with a search for lower electronic states, 2 runs (4 atoms): 47 to 48 s each on 8 vCPUs (AMD EPYC, AMD EPYC 9755).", "rev-vdW-DF2 single point of a molecule in the DFT code, with a search for lower electronic states (4 atoms): 31 s on 8 vCPUs (AMD EPYC).", "RPBE single point of a molecule in the DFT code, with a search for lower electronic states (4 atoms): 25 s on 8 vCPUs (AMD EPYC).", "rev-vdW-DF2 single point, with a search for lower electronic states, 4 runs (68 atoms): 144 to 502 s each on 16 vCPUs (AMD EPYC, Intel Xeon, Intel Xeon Platinum 8488C).", "RPBE single point, with a search for lower electronic states, 4 runs (68 atoms): 156 to 575 s each on 16 vCPUs (AMD EPYC, AMD EPYC 9755, Intel Xeon 6975P-C).", "rev-vdW-DF2 single points on 4 structures in the DFT code, with a search for lower electronic states (68 atoms): 1,264 s on 16 vCPUs (Intel Xeon).", "RPBE single points on 4 structures in the DFT code, with a search for lower electronic states (68 atoms): 654 s on 16 vCPUs (AMD EPYC).", "r²SCAN+rVV10 force constants by finite differences in the DFT code, 10 runs (64 to 68 atoms): 1,586 to 4,715 s each on 16 vCPUs (AMD EPYC, AMD EPYC 9755, Intel Xeon, Intel Xeon 6975P-C).", "r²SCAN+rVV10 force constants by finite differences in the DFT code (4 atoms): 166 s on 8 vCPUs (AMD EPYC).", "search for paths from an adatom's other sides with the learned potential PET-MAD and D3(BJ) (68 atoms): 661 s on 16 vCPUs (AMD EPYC).", "relaxations with a learned potential, and not DFT (68 atoms): 1 s on one shared H100.", "r²SCAN+rVV10 rough relaxation of a proposed saddle across its mode in the DFT code, with the learned potential PET-MAD choosing the steps, 5 runs (68 atoms): 767 to 1,627 s each on 16 vCPUs (AMD EPYC 9755).", "r²SCAN+rVV10 rough relaxation of a proposed minimum in the DFT code, with the learned potential PET-MAD choosing the steps, 4 runs (68 atoms): 794 to 1,326 s each on 16 vCPUs (AMD EPYC 9755).", "rev-vdW-DF2 single points on 6 structures in the DFT code, with a search for lower electronic states (68 atoms): 2,049 s on 16 vCPUs (AMD EPYC 9755).", "RPBE single points on 6 structures in the DFT code, with a search for lower electronic states (68 atoms): 1,911 s on 16 vCPUs (AMD EPYC 9755)."]}